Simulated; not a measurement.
{"material": "amorphous La₁O₁.₀₉N₀.₂₇ on monolayer MoTe₂", "family": "amorphous insulators on monolayer channels", "design": {"channel": "MoTe2", "host": "La", "guest": "La", "share": 0.5, "nitrogen": 0.2}, "what": "one periodic stack of amorphous La₁O₁.₀₉N₀.₂₇ and monolayer MoTe₂, with two interfaces", "formula": "La53Mo12H8N15O61Te24", "method": "A stack is periodic, with one perfect trigonal prismatic sheet of 12 formula units between the two faces of a film of the insulator. The film was melted and quenched alone by the learned potential PET-MAD, with every mass set to 25 u, and four hydrogens on each face, which extra anions balance (two H₂O in an oxide). Restraints kept it within 21 Å, the anions apart, and each hydrogen on an anion near its face. That potential, with D3's dispersion, laid the sheet on the film and set the stack's height. Then r²SCAN+rVV10 relaxed its atoms for up to about eight steps at Γ, and r²SCAN at one other k-point lined up the sheet and the film's middle by the potentials at their atoms. The insulator's edges are medians over 6 cells of the glass alone, which PET-MAD quenched and r²SCAN relaxed. They are from PBE0 with 1/ε∞ of exact exchange, in one snapshot of PET-MAD's zero-point and 300 K vibrations. The sheet is cut from the 2H crystal, as r²SCAN+rVV10 relaxes that. Its edges are the free sheet's in HSE06, each moved as spin–orbit coupling moves r²SCAN's. The code is our DFT code, but for the crystal, the spin–orbit shifts and the glass's ε∞, which are VASP's.", "check_against_measurements": {"summary": "This method failed its check, against 20 barriers for holes by photoemission on MoS₂ and WS₂ of one or more layers. A change of insulator was 1.31 eV off (root mean square), where 0.5 was allowed and predicting no change gives 1.28. The values were 1.0 eV off, and the worst, one each of TiO₂ and ZnO, 2.5 eV. Three changes of channel on silica were 0.95 eV off, against 0.57. Six conduction edges by internal photoemission were from 0.4 eV too low to 1.4 eV too high. These figures are from before hydrogen was tethered to the anions in the melt. The channel's gap, which the barrier for electrons subtracts, is unchecked, as are the density, the permittivity and the bonds.", "properties": {}}, "caveats": ["The barriers rest on the dipoles of the film's faces, which the potential and the assumed amount of hydrogen set, and the standard errors leave that out. The potential feels no long-range field, and nothing keeps a film unpolarised. So a stack's barriers are for the film's middle, between faces whose own can differ by 2 eV. An insulator that is grown on a sheet may meet it quite differently, and its screening of the sheet's gap isn't included.", "A stack has a gap if r²SCAN gives it over 0.3 eV at its one k-point. The others are averaged in, and the mean is unsound if they are the majority.", "By our own rule, a cell is partly crystallised if its cations' strongest Bragg peak is over half a perfect crystal's. Glassy ones have 0.15 to 0.4 of it, and some lie between.", "The hybrid's gaps of these glasses can miss those of real films by about 2 eV either way. Silica's is 9.9 eV against a measured 8.9 (Afanas'ev and Stesmans, 2000).", "The quick quench leaves defects in some films, such as molecules of water, or silicon with under four anions."], "this_stack": {"electron_barrier_ev": null, "hole_barrier_ev": null, "r2scan_gap_at_one_k_point_ev": 0.098}, "mean_of_all_stacks": {"electron_barrier_ev": null, "hole_barrier_ev": null, "percent_with_a_gap": 0.0}, "partly_crystallised": false, "strongest_bragg_peak_of_the_cations": 0.312, "closest_pair_across_without_hydrogen": {"atoms": "Te–O", "angstrom": 3.0}, "hydrogens_on_no_anion": 0, "oxygens_with_two_or_more_hydrogens": 0, "quench_ps": 15.6, "structure_from_learned_potential": {"lattice_angstrom": [[12.271, 0.0, 0.0], [-6.135, 10.627, 0.0], [0.0, 0.0, 26.955]], "sites_fractional": [["Mo", 0.1464, 0.6937, 0.0603], ["Te", 0.8139, 0.3614, 0.9943], ["Te", 0.8124, 0.3635, 0.1187], ["Mo", 0.3186, 0.0289, 0.0591], ["Te", 0.9842, 0.6974, 0.9913], ["Te", 0.9783, 0.6931, 0.1267], ["Mo", 0.1506, 0.1961, 0.0585], ["Te", 0.8188, 0.8632, 0.9917], ["Te", 0.8122, 0.8606, 0.1252], ["Mo", 0.3136, 0.5265, 0.0584], ["Te", 0.9816, 0.1943, 0.9915], ["Te", 0.9827, 0.1927, 0.123], ["Mo", 0.4801, 0.8584, 0.0575], ["Te", 0.1507, 0.5325, 0.9922], ["Te", 0.1485, 0.5265, 0.1268], ["Mo", 0.4797, 0.3591, 0.0566], ["Te", 0.1494, 0.0252, 0.9942], ["Te", 0.1495, 0.0278, 0.1253], ["Mo", 0.649, 0.6954, 0.0566], ["Te", 0.3119, 0.3602, 0.9903], ["Te", 0.3171, 0.3614, 0.125], ["Mo", 0.8128, 0.0268, 0.0577], ["Te", 0.4799, 0.6918, 0.9909], ["Te", 0.4823, 0.693, 0.1238], ["Mo", 0.6388, 0.1862, 0.0571], ["Te", 0.3129, 0.8589, 0.9919], ["Te", 0.3169, 0.8613, 0.1256], ["Mo", 0.8158, 0.5367, 0.0567], ["Te", 0.4787, 0.1924, 0.9901], ["Te", 0.4823, 0.1962, 0.1252], ["Mo", 0.9803, 0.8591, 0.0598], ["Te", 0.6467, 0.5273, 0.9891], ["Te", 0.6466, 0.5284, 0.1218], ["Mo", 0.9891, 0.3641, 0.0578], ["Te", 0.6451, 0.0236, 0.9901], ["Te", 0.6451, 0.0244, 0.1234], ["La", 0.1873, 0.3194, 0.8432], ["La", 0.5702, 0.7029, 0.613], ["O", 0.0509, 0.7554, 0.4417], ["La", 0.0376, 0.0312, 0.4926], ["La", 0.8618, 0.6764, 0.8197], ["O", 0.6423, 0.4913, 0.2472], ["La", 0.2083, 0.8502, 0.3125], ["La", 0.0976, 0.7363, 0.7214], ["N", 0.7309, 0.7537, 0.8653], ["La", 0.1812, 0.9852, 0.603], ["O", 0.3838, 0.3385, 0.5675], ["La", 0.6022, 0.401, 0.5797], ["La", 0.0779, 0.4293, 0.7389], ["La", 0.0138, 0.5773, 0.5467], ["O", 0.6796, 0.1085, 0.6829], ["La", 0.8764, 0.7153, 0.6284], ["O", 0.358, 0.6016, 0.5795], ["O", 0.7297, 0.3179, 0.8291], ["N", 0.8841, 0.6984, 0.7177], ["O", 0.0504, 0.2091, 0.4504], ["O", 0.8381, 0.51, 0.5971], ["O", 0.1352, 0.9705, 0.3483], ["O", 0.385, 0.0981, 0.4303], ["La", 0.2526, 0.8902, 0.4687], ["La", 0.3274, 0.1715, 0.3585], ["O", 0.4046, 0.4027, 0.8556], ["N", 0.8678, 0.0079, 0.3521], ["O", 0.3664, 0.9746, 0.6287], ["O", 0.5897, 0.2369, 0.521], ["N", 0.8593, 0.8621, 0.4507], ["O", 0.674, 0.2398, 0.369], ["La", 0.4012, 0.6941, 0.4967], ["O", 0.7817, 0.5849, 0.3664], ["O", 0.9647, 0.2818, 0.8051], ["O", 0.2328, 0.733, 0.5294], ["La", 0.7132, 0.7006, 0.499], ["N", 0.5902, 0.9073, 0.3538], ["O", 0.9843, 0.2452, 0.2748], ["La", 0.722, 0.9341, 0.4236], ["La", 0.2203, 0.3765, 0.5947], ["O", 0.2621, 0.5698, 0.4312], ["O", 0.3667, 0.3351, 0.4229], ["O", 0.5635, 0.6379, 0.3308], ["O", 0.9557, 0.887, 0.8078], ["La", 0.8525, 0.9787, 0.8489], ["La", 0.6419, 0.4749, 0.7132], ["O", 0.0203, 0.3904, 0.3669], ["La", 0.9439, 0.2666, 0.5066], ["La", 0.825, 0.2251, 0.2192], ["La", 0.5112, 0.6261, 0.839], ["O", 0.0658, 0.5883, 0.7812], ["O", 0.4693, 0.7795, 0.6649], ["O", 0.0445, 0.6372, 0.3345], ["O", 0.0436, 0.4203, 0.5747], ["O", 0.3971, 0.0858, 0.863], ["O", 0.69, 0.6227, 0.5805], ["La", 0.4138, 0.7015, 0.363], ["La", 0.5731, 0.5139, 0.3933], ["O", 0.8176, 0.007, 0.7655], ["O", 0.6166, 0.1674, 0.2253], ["O", 0.7298, 0.0343, 0.2596], ["O", 0.517, 0.5346, 0.6742], ["O", 0.6472, 0.5192, 0.7979], ["O", 0.0718, 0.0986, 0.8828], ["O", 0.7939, 0.1475, 0.5722], ["N", 0.2225, 0.0349, 0.5171], ["O", 0.417, 0.7607, 0.8594], ["N", 0.0879, 0.7661, 0.855], ["La", 0.079, 0.4744, 0.287], ["La", 0.6325, 0.9042, 0.7194], ["O", 0.1216, 0.6831, 0.2447], ["La", 0.1908, 0.6361, 0.8512], ["N", 0.8419, 0.3784, 0.2759], ["La", 0.7647, 0.1908, 0.768], ["O", 0.4829, 0.3708, 0.3243], ["La", 0.5084, 0.0273, 0.389], ["La", 0.9063, 0.0393, 0.61], ["La", 0.8051, 0.3049, 0.634], ["O", 0.0903, 0.7637, 0.6252], ["La", 0.9377, 0.8068, 0.3831], ["N", 0.4209, 0.0468, 0.3092], ["La", 0.0753, 0.5853, 0.4132], ["N", 0.9267, 0.447, 0.4763], ["N", 0.1509, 0.1649, 0.7818], ["O", 0.4745, 0.2687, 0.7487], ["O", 0.1846, 0.9498, 0.7411], ["La", 0.1912, 0.3591, 0.3962], ["La", 0.2922, 0.7542, 0.6186], ["La", 0.1734, 0.9963, 0.8235], ["O", 0.2169, 0.3804, 0.6817], ["La", 0.2557, 0.217, 0.7128], ["La", 0.5181, 0.9688, 0.8547], ["La", 0.8631, 0.591, 0.2869], ["La", 0.7038, 0.8449, 0.2926], ["La", 0.4909, 0.1102, 0.6932], ["O", 0.8821, 0.3524, 0.7105], ["La", 0.5313, 0.3215, 0.8311], ["N", 0.0852, 0.0692, 0.6584], ["La", 0.3744, 0.5851, 0.7145], ["O", 0.1892, 0.2297, 0.3325], ["O", 0.6404, 0.4805, 0.4756], ["La", 0.881, 0.3108, 0.877], ["La", 0.3912, 0.2371, 0.4929], ["La", 0.8438, 0.1967, 0.3441], ["O", 0.9512, 0.8978, 0.5688], ["O", 0.5457, 0.0158, 0.7729], ["O", 0.2041, 0.6282, 0.688], ["O", 0.733, 0.1312, 0.4623], ["O", 0.4672, 0.9074, 0.4735], ["O", 0.28, 0.5082, 0.318], ["O", 0.7683, 0.863, 0.6605], ["N", 0.9025, 0.8174, 0.2825], ["La", 0.4419, 0.5071, 0.2719], ["La", 0.5163, 0.9646, 0.2525], ["La", 0.7236, 0.3482, 0.4497], ["La", 0.0255, 0.0697, 0.2945], ["O", 0.5577, 0.6921, 0.4373], ["O", 0.5434, 0.7176, 0.7641], ["O", 0.295, 0.8104, 0.3803], ["La", 0.6028, 0.0528, 0.5315], ["O", 0.7363, 0.0852, 0.8604], ["N", 0.6142, 0.3059, 0.6533], ["La", 0.9546, 0.9427, 0.7264], ["O", 0.0915, 0.4367, 0.8848], ["N", 0.481, 0.7376, 0.2578], ["O", 0.2684, 0.5105, 0.7935], ["O", 0.0558, 0.1842, 0.555], ["O", 0.6125, 0.8127, 0.537], ["La", 0.6097, 0.2851, 0.289], ["H", 0.1398, 0.6966, 0.21], ["H", 0.6587, 0.499, 0.2119], ["H", 0.4163, 0.7105, 0.2294], ["H", 0.922, 0.8154, 0.2454], ["H", 0.3847, 0.0912, 0.8983], ["H", 0.0906, 0.7988, 0.8905], ["H", 0.0749, 0.0903, 0.9183], ["H", 0.7301, 0.7361, 0.9025]]}, "structure_after_r2scan": {"lattice_angstrom": [[12.271, 0.0, 0.0], [-6.135, 10.627, 0.0], [0.0, 0.0, 26.955]], "sites_fractional": [["Mo", 0.1768, 0.7616, 0.0562], ["Te", 0.8441, 0.4158, 0.9871], ["Te", 0.8458, 0.4145, 0.1241], ["Mo", 0.3674, 0.0801, 0.0567], ["Te", 0.0116, 0.7477, 0.9857], ["Te", 0.0114, 0.7462, 0.127], ["Mo", 0.1799, 0.2648, 0.0563], ["Te", 0.8467, 0.9131, 0.9852], ["Te", 0.8436, 0.9135, 0.1269], ["Mo", 0.3628, 0.5801, 0.0553], ["Te", 0.0132, 0.245, 0.9864], ["Te", 0.0117, 0.2467, 0.1247], ["Mo", 0.49, 0.8878, 0.0541], ["Te", 0.1799, 0.5818, 0.9942], ["Te", 0.1793, 0.5789, 0.1161], ["Mo", 0.4916, 0.393, 0.0554], ["Te", 0.1805, 0.0783, 0.9993], ["Te", 0.18, 0.0798, 0.1172], ["Mo", 0.6776, 0.7673, 0.055], ["Te", 0.3437, 0.4119, 0.9852], ["Te", 0.3468, 0.414, 0.1261], ["Mo", 0.8625, 0.0771, 0.0552], ["Te", 0.5116, 0.7427, 0.9837], ["Te", 0.511, 0.7446, 0.126], ["Mo", 0.6748, 0.2615, 0.0557], ["Te", 0.3422, 0.9104, 0.9857], ["Te", 0.3446, 0.9103, 0.1254], ["Mo", 0.864, 0.5832, 0.0559], ["Te", 0.5115, 0.2466, 0.9856], ["Te", 0.5131, 0.247, 0.1272], ["Mo", 0.9919, 0.893, 0.0571], ["Te", 0.6772, 0.5804, 0.9959], ["Te", 0.6774, 0.5812, 0.1147], ["Mo", 0.9976, 0.3983, 0.0547], ["Te", 0.6756, 0.0772, 0.9946], ["Te", 0.6733, 0.0715, 0.1113], ["La", 0.1998, 0.3232, 0.8369], ["La", 0.564, 0.6818, 0.6129], ["O", 0.045, 0.7554, 0.4304], ["La", 0.0189, 0.008, 0.4951], ["La", 0.8987, 0.6794, 0.8102], ["O", 0.6039, 0.4582, 0.2421], ["La", 0.1778, 0.8222, 0.3177], ["La", 0.1264, 0.7581, 0.7188], ["N", 0.7568, 0.7579, 0.868], ["La", 0.1881, 0.9893, 0.6031], ["O", 0.3555, 0.2963, 0.5747], ["La", 0.5791, 0.3843, 0.5877], ["La", 0.0679, 0.4374, 0.7364], ["La", 0.9932, 0.5527, 0.5558], ["O", 0.6885, 0.0917, 0.6861], ["La", 0.8754, 0.7134, 0.6318], ["O", 0.3449, 0.578, 0.5823], ["O", 0.7349, 0.2986, 0.8352], ["N", 0.9213, 0.7249, 0.7209], ["O", 0.9975, 0.1695, 0.4476], ["O", 0.8241, 0.4965, 0.6125], ["O", 0.107, 0.9579, 0.3441], ["O", 0.3684, 0.0799, 0.4304], ["La", 0.2365, 0.8698, 0.4711], ["La", 0.298, 0.1482, 0.3595], ["O", 0.4208, 0.4113, 0.8525], ["N", 0.8509, 0.997, 0.3505], ["O", 0.382, 0.9624, 0.6186], ["O", 0.5657, 0.2224, 0.5256], ["N", 0.8341, 0.8444, 0.4527], ["O", 0.6423, 0.2184, 0.3662], ["La", 0.3779, 0.6683, 0.4995], ["O", 0.7548, 0.555, 0.3801], ["O", 0.9776, 0.2829, 0.805], ["O", 0.2052, 0.703, 0.53], ["La", 0.6851, 0.6675, 0.4959], ["N", 0.5729, 0.8774, 0.3645], ["O", 0.9567, 0.2272, 0.2712], ["La", 0.7228, 0.9426, 0.4294], ["La", 0.2003, 0.3493, 0.5976], ["O", 0.2239, 0.5384, 0.4339], ["O", 0.3251, 0.3026, 0.4229], ["O", 0.5396, 0.6127, 0.3319], ["O", 0.991, 0.8974, 0.8068], ["La", 0.8774, 0.9757, 0.8505], ["La", 0.6541, 0.4467, 0.7131], ["O", 0.9894, 0.372, 0.3663], ["La", 0.9159, 0.2455, 0.5082], ["La", 0.793, 0.2033, 0.2184], ["La", 0.5394, 0.6287, 0.8376], ["O", 0.0603, 0.598, 0.7816], ["O", 0.4713, 0.7706, 0.6645], ["O", 0.01, 0.6053, 0.3286], ["O", 0.0119, 0.3897, 0.5827], ["O", 0.4184, 0.0933, 0.8665], ["O", 0.6901, 0.6124, 0.5774], ["La", 0.3891, 0.6723, 0.3714], ["La", 0.5343, 0.4792, 0.3964], ["O", 0.8251, 0.9989, 0.7675], ["O", 0.5728, 0.1346, 0.2146], ["O", 0.6861, 0.025, 0.2674], ["O", 0.5225, 0.497, 0.6698], ["O", 0.6795, 0.5172, 0.7975], ["O", 0.1008, 0.11, 0.8811], ["O", 0.7697, 0.119, 0.5719], ["N", 0.2074, 0.0152, 0.5178], ["O", 0.436, 0.7558, 0.8597], ["N", 0.1405, 0.7936, 0.8526], ["La", 0.056, 0.4584, 0.2879], ["La", 0.6391, 0.8874, 0.7195], ["O", 0.1927, 0.7057, 0.2464], ["La", 0.2095, 0.6357, 0.8476], ["N", 0.8065, 0.3515, 0.2722], ["La", 0.7698, 0.1764, 0.7694], ["O", 0.4613, 0.3437, 0.3242], ["La", 0.4859, 0.0037, 0.3888], ["La", 0.8984, 0.0302, 0.6117], ["La", 0.7908, 0.2819, 0.6364], ["O", 0.0951, 0.7651, 0.6278], ["La", 0.9106, 0.7955, 0.3824], ["N", 0.3944, 0.0209, 0.3076], ["La", 0.0436, 0.563, 0.4155], ["N", 0.9017, 0.4348, 0.4817], ["N", 0.1735, 0.1692, 0.777], ["O", 0.4959, 0.2609, 0.7534], ["O", 0.248, 0.984, 0.7318], ["La", 0.1503, 0.3275, 0.3966], ["La", 0.2916, 0.7434, 0.6166], ["La", 0.2098, 0.0149, 0.8176], ["O", 0.2149, 0.3767, 0.6833], ["La", 0.2784, 0.2238, 0.7065], ["La", 0.5337, 0.9673, 0.8571], ["La", 0.8052, 0.55, 0.2992], ["La", 0.6716, 0.8285, 0.2982], ["La", 0.4818, 0.08, 0.696], ["O", 0.8611, 0.3486, 0.7152], ["La", 0.5529, 0.3237, 0.8333], ["N", 0.0939, 0.0842, 0.6569], ["La", 0.3748, 0.573, 0.7122], ["O", 0.1675, 0.2164, 0.3293], ["O", 0.5904, 0.439, 0.4774], ["La", 0.8946, 0.3015, 0.8778], ["La", 0.3736, 0.2208, 0.4942], ["La", 0.8117, 0.1779, 0.3416], ["O", 0.9541, 0.895, 0.5738], ["O", 0.5511, 0.9989, 0.7756], ["O", 0.2065, 0.6259, 0.6891], ["O", 0.708, 0.1279, 0.4637], ["O", 0.4468, 0.8863, 0.4787], ["O", 0.2556, 0.4946, 0.3189], ["O", 0.769, 0.8468, 0.6599], ["N", 0.8636, 0.7762, 0.2878], ["La", 0.4164, 0.484, 0.2739], ["La", 0.4707, 0.9346, 0.2467], ["La", 0.6974, 0.3265, 0.4507], ["La", 0.0019, 0.0514, 0.2934], ["O", 0.513, 0.6413, 0.4398], ["O", 0.5506, 0.6945, 0.7599], ["O", 0.2787, 0.7886, 0.3823], ["La", 0.5685, 0.0404, 0.5388], ["O", 0.7541, 0.0746, 0.8646], ["N", 0.5943, 0.2692, 0.6535], ["La", 0.9733, 0.9576, 0.7275], ["O", 0.109, 0.4409, 0.887], ["N", 0.4722, 0.7195, 0.2502], ["O", 0.2623, 0.5116, 0.7889], ["O", 0.0388, 0.1689, 0.5519], ["O", 0.5885, 0.7718, 0.5359], ["La", 0.5699, 0.2478, 0.2852], ["H", 0.1912, 0.7005, 0.2106], ["H", 0.6348, 0.482, 0.2087], ["H", 0.3796, 0.6858, 0.2395], ["H", 0.8663, 0.7733, 0.2494], ["H", 0.3942, 0.0881, 0.9009], ["H", 0.1485, 0.8393, 0.8858], ["H", 0.1187, 0.1034, 0.9155], ["H", 0.7494, 0.706, 0.8992]]}, "definitions": "The barrier for holes is the channel's valence edge less the insulator's, and that for electrons is the insulator's conduction edge less the channel's. By our own rule, the glass's valence edge passes over one filled level for every 20 anions, which in oxides usually puts it 0.2 to 0.7 eV under the highest, and with nitrogen can put it further. Its conduction edge passes over up to as many empty levels that are spread over fewer than ten atoms.", "notes_on_the_results": {"why_null": "Most of this design's stacks have no gap, so charge can cross their interfaces and pin the line-up. The mean barriers are left null, as are those of each stack with no gap."}, "run_times": ["r²SCAN and HSE06 on the channel in our DFT code, 2 runs (3 to 12 atoms): 17 to 235 s each on 16 vCPUs (AMD EPYC, Intel Xeon).", "melt, quench and vibrations of the glass with PET-MAD, 6 runs (92 atoms): 1,346 to 2,414 s each on 4 vCPUs (AMD EPYC).", "r²SCAN relaxation of the glass in our DFT code, 6 runs (92 atoms): 142 to 926 s each on 16 vCPUs (AMD EPYC, Intel Xeon).", "levels of the glass in our DFT code, once with HSE06 and twice with dielectric-dependent PBE0, 6 runs (92 atoms): 283 to 610 s each on 16 vCPUs (AMD EPYC, Intel Xeon).", "melt and quench of the film with PET-MAD, 16 runs (137 atoms): 1,112 to 4,088 s each on 4 vCPUs (AMD EPYC, Intel Xeon).", "relaxation of the sheet on the film with PET-MAD and D3, 16 runs (173 atoms): 159 to 730 s each on 4 vCPUs (AMD EPYC).", "r²SCAN+rVV10 relaxation of the stack in our DFT code, 16 runs (173 atoms): 170 to 827 s each on 16 vCPUs (AMD EPYC, Intel Xeon)."]}